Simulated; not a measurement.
{"formula": "Ba6SbS4", "space_group": "Cmcm", "property": "magnetic ground state among collinear orders", "method": {"name": "r²SCAN+rVV10", "program": "dft", "known_error": "On metals with no moment on V to Ni or in an f shell in our tests, it told rightly whether a magnet has a net moment or is an antiferromagnet in 4 of 7, gave moments to 7 of 18 that have no magnetic order, and made weak magnets' moments several times too large. Its competing phases and elements may have used any of our builds. Put on one zero, their energies agreed within 0.13 meV per atom in nine of ten, but about one magnetic run in fifty ended in another state."}, "notes": ["The moments are spins alone, and a site's is that within a sphere whose radius is about 0.4 of its atom's shortest bond.", "A label such as Ba2 counts that element's sites, in the structure's order.", "The values with spin–orbit coupling rest on a further run, with no atom moved and the spins started along c. All the others leave it out.", "The polarisation is averaged over about 0.1 eV.", "r²SCAN+rVV10 can give a metal moments that are too large, or that the real one lacks, and can choose the wrong order."], "caution": "Some of these results are doubtful; see the notes after them.", "structure": {"cell": {"a": 4.642, "b": 14.879, "c": 22.99}, "sites": [["Ba", "4a", 0, 0, 0], ["Ba", "4c", 0, 0.1687, 0.25], ["Ba", "8f", 0, 0.2725, 0.5846], ["Ba", "8f", 0, 0.457, 0.1621], ["Sb", "4c", 0, 0.8415, 0.25], ["S", "8f", 0, 0.0936, 0.1221], ["S", "8f", 0, 0.3624, 0.0407]], "relaxed_in": "r²SCAN+rVV10", "starting_structure": "a calculated one from the Alexandria database"}, "values": {"magnetic_order": "ferromagnetic", "kind_of_order_is_decided_in_this_method": false, "net_moment_μB_per_formula_unit": 0.94, "magnetisation_T": 0.028, "site_moments_μB": {"Ba2": 0.08, "Ba4": 0.04}, "spin_polarisation_at_fermi_level_percent": 41, "with_spin_orbit": {"net_spin_moment_μB_per_formula_unit": 0.96}, "without_it_on_the_same_k_points": {"net_spin_moment_μB_per_formula_unit": 0.96}, "list_of_orders": [{"order": "parallel spins", "energy_meV_per_magnetic_atom": 0}, {"order": "no moments", "energy_meV_per_magnetic_atom": 58}]}, "ground_state": {"method": "r²SCAN+rVV10", "program": "dft", "energy_above_hull_meV_per_atom": 32}, "notes_on_the_results": {"notes": ["By their coarse meshes of k-points, the list's energies can be several meV off.", "The magnetic order is undecided, since a rougher run with opposed spins, which are slight within the atomic spheres, ended near or below parallel spins and wasn't followed up. The values are for the lowest of the other states.", "No state is clearly lower than this one, of those found from five collinear starts. The list's distances and energies, per magnetic atom, are from rougher runs with fewer k-points, on the structure relaxed from parallel spins. With the two compared states relaxed and with the full k-points, the best other state lies 49 meV per magnetic atom higher. Most of the moment lies outside the spheres of the atoms that count as magnetic, so these energies aren't couplings between those atoms' spins. One rougher run, whose opposed spins are slight within the atomic spheres, ended 0.6 meV per magnetic atom above parallel spins, and isn't counted among the other states. So parallel spins may lead by less or not at all. The atoms that count as magnetic here are half of the Ba.", "It isn't a half-metal: the minority spin has a gap of 0.71 eV, but the Fermi level lies 0.14 eV above it.", "The ground state's bands, in r²SCAN+rVV10, touch or overlap only slightly, and that functional can close a real gap."]}}